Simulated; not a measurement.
{"formula": "CsKLiH3", "space_group": "P2_1/m", "property": "band gap", "method": {"name": "HSE06, without phonons or spin–orbit coupling, but for the values that name the coupling", "program": "dft", "known_error": "In our tests on 150 semiconductors to which it gave 1 to 4 eV, HSE06 missed the measured gap by 0.3 eV on average, and was up to about 1 eV too narrow in ionic ones."}, "notes": ["Coordinates of k are in the reciprocal axes of the conventional cell."], "values": {"band_gap_eV": 3.9, "gap_type": "indirect", "valence_top_at": "Γ", "conduction_bottom_at": "zone-boundary point k = (0.5, 0, 0)", "least_direct_gap_eV": 4.01, "least_direct_gap_at": "Γ", "band_gap_with_spin_orbit_eV": 3.9}, "structure": {"cell": {"a": 8.467, "b": 3.915, "c": 8.763, "beta": 102.99}, "sites": [["Cs", "2e", 0.2143, 0.25, 0.1841], ["K", "2e", 0.1658, 0.25, 0.6482], ["Li", "2e", 0.6035, 0.25, 0.0768], ["H", "2e", 0.4704, 0.25, 0.8753], ["H", "2e", 0.8242, 0.25, 0.1145], ["H", "2e", 0.834, 0.25, 0.566]], "relaxed_in": "r²SCAN", "starting_structure": "a calculated one from the Alexandria database"}, "ground_state": {"method": "r²SCAN", "program": "dft", "energy_above_hull_meV_per_atom": 55, "band_gap_eV": 3.29, "magnetic_order": "none"}, "notes_on_the_results": {"notes": ["Spin–orbit coupling doesn't change the gap in r²SCAN on this structure, and so is taken not to change HSE06's."]}, "run_times": {"this_property": ["HSE06 single point with band energies (12 atoms, 30 k-points, bands at 9 k-points): 20 s on 16 vCPUs (Intel Xeon).", "r²SCAN+SOC single point with band energies (12 atoms, 36 k-points, with a search for the band edges over many further k-points): 7 s on 16 vCPUs (Intel Xeon).", "Together these used 7.2 vCPU-minutes.", "Of these, the runs added for a study of the band edges with spin–orbit coupling (methods run: r²SCAN+SOC) used 1.9 vCPU-minutes.", "A calculation may also rest on runs that weren't added for it."]}}